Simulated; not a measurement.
{"formula": "Y5GaSe4", "space_group": "I4/m", "property": "electric field gradients and quadrupole couplings", "method": {"name": "r²SCAN", "program": "dft", "known_error": "In our tests on 74 crystals, 83 quadrupole couplings of various elements lay typically 10% from the measured ones, and within 25% four times in five, though small ones can be far off."}, "notes": ["The gradients are for atoms at rest. Vzz is the tensor's principal value of largest size. A coupling is the size of eQVzz/h, for the isotope's tabulated quadrupole moment Q (Stone, IAEA, INDC(NDS)-0833, 2021). A site's number counts its element's sites in the structure's order."], "caution": "Some of these results are doubtful; see the notes after them.", "values": {"sites": {"Y1": {"Vzz_1e21_V_per_m2": -8.83, "asymmetry": 0.0}, "Y2": {"Vzz_1e21_V_per_m2": -4.67, "asymmetry": 0.18}, "Ga": {"Vzz_1e21_V_per_m2": 2.42, "asymmetry": 0.0, "Vzz_axis": "along c (towards a neighbouring Y)", "isotope": "69Ga", "quadrupole_coupling_size_MHz": 10.0, "highest_NQR_line_MHz": 5.01}, "Se": {"Vzz_1e21_V_per_m2": 2.31, "asymmetry": 0.49}}}, "structure": {"cell": {"a": 9.196, "c": 5.784}, "sites": [["Y", "2a", 0, 0, 0], ["Y", "8h", 0.2087, 0.4029, 0], ["Ga", "2b", 0, 0, 0.5], ["Se", "8h", 0.0971, 0.6974, 0]], "relaxed_in": "r²SCAN", "starting_structure": "a calculated one from the Alexandria database"}, "ground_state": {"method": "r²SCAN", "program": "dft", "energy_above_hull_meV_per_atom": 0, "magnetic_order": "none"}, "notes_on_the_results": {"notes": ["By Löwdin's projections, Ga's p orbital along the axis of Vzz holds 0.91 electrons, and the two across it 0.97 each on average. These counts move charge from anions to cations, so they compare only between sites with like neighbours, and to about 0.03 electron. In our tests an imbalance of under 0.2 electron followed the gradient poorly.", "At Y1, Y2 and Se, a coarser mesh of k-points may change the gradient by up to a quarter, or by 0.04 × 10²¹ V/m² where it is small."]}, "run_times": {"this_property": ["r²SCAN single point with electric field gradients, 2 runs (10 atoms): 13 s (768 k-points) and 23 s (2,048 k-points) on 16 vCPUs (AMD EPYC).", "r²SCAN single point (10 atoms, 360 k-points): 30 s on 4 vCPUs (AMD EPYC).", "Together these used 12 vCPU-minutes."]}}